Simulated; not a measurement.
{"formula": "Kr", "space_group": "P6_3/mmc", "property": "relaxed structure and formation energy", "method": {"name": "r²SCAN+rVV10", "program": "dft", "known_error": "On crystals of molecules or chains in our tests, it missed measured formation enthalpies by 0.07 eV per atom and volumes by 3% on average. Its competing phases and elements may have used any of our builds. Put on one zero, their energies agreed within 0.13 meV per atom in nine of ten, but about one magnetic run in fifty ended in another state."}, "notes": ["The hull is built from a list of measured and predicted phases of these elements, in the same method. Most of those were relaxed by a learned potential and then loosely by DFT, which in a few left the potential's cell as it was.", "In a crystal of molecules, the gap in r²SCAN+rVV10 was typically 35 to 45% narrower than by G₀W₀ in our tests."], "structure": {"cell": {"a": 3.944, "c": 6.439}, "sites": [["Kr", "2c", "1/3", "2/3", 0.25]], "relaxed_in": "r²SCAN+rVV10", "before_relaxation": {"source": "a measured one from the Crystallography Open Database", "space_group": "P6_3/mmc", "cell": {"a": 4, "c": 6.53}, "sites": [["Kr", "2c", "1/3", "2/3", 0.25]]}}, "values": {"formation_energy_eV_per_atom": -0.135, "energy_above_hull_meV_per_atom": 0, "cohesive_energy_eV_per_atom": 0.14, "band_gap_eV": 7.95, "gap_is_direct": true, "least_direct_gap_eV": 7.95, "density_g_per_cm3": 3.21, "volume_Å3_per_atom": 43.37, "magnetic_order": "none", "dimensions_of_bonding": 0, "is_polar": false, "nearest_neighbours_Å": {"Kr–Kr": 3.94}, "neighbours": {"Kr": "12 Kr at 3.94 Å"}}, "measured": ["Measured at 26 K: a = 4.000 Å and c = 6.530 Å (Sonnenblick et al., Chemical Physics Letters, 1977; COD 9012404). The relaxed volume is 4.1% smaller.", "Measured on Kr (solid, Fm-3m): band gap 11.61 eV.", "Measured on Kr (solid, Fm-3m): band gap 11.6 eV (single crystal).", "Measured on Kr (solid, Fm-3m): cohesive energy 10.68 kJ/mol (sublimation enthalpy).", "Measured on Kr (solid, Fm-3m): cohesive energy 0.116 eV per atom (0 K).", "Measured on Kr (fcc, Fm-3m): density 3.07 g/cm³.", "Measured on Kr (solid, Fm-3m): density 2.801 g/cm³ (solid at the melting point).", "Measured on Kr (fcc, Fm-3m): density 3000 kg/m³."], "notes_on_the_results": {"notes": ["DFT reaches this structure both by itself and after a learned potential has taken the relaxation's first steps. No distortion of lower symmetry was looked for, except any that an order of spins or orbitals brings, so the crystal may be unstable against one.", "Judged by their distances, the atoms aren't bonded to each other.", "The formation energy is relative to Kr atoms.", "Another structure of this formula, a measured one (COD 9008471) in space group Fm-3m, is level with the crystal, and has nearly the same volume.", "No moments survive from a start with parallel spins.", "The band gap is direct, at Γ."]}, "run_times": {"relaxation_and_ground_state": ["r²SCAN+rVV10 single point, 2 runs (2 atoms, 144 k-points, spin-polarised): 7 s each on 4 vCPUs (Intel Xeon).", "r²SCAN+rVV10 relaxation, 5 runs (2 atoms): from 6 s (144 k-points, 2 steps) to 8 s (600 k-points, 2 steps) on 4 vCPUs (Intel Xeon), summing to 35 s.", "r²SCAN+rVV10 single point with band energies, 2 runs (2 atoms, 144 k-points): 5 s (bands at 3 k-points) and 7 s (bands at 88 k-points) on 4 vCPUs (Intel Xeon).", "Together these used 4.1 vCPU-minutes."]}}